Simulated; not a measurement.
{"formula": "Zr(BH4)4", "space_group": "P-43m", "property": "band gap", "method": {"name": "HSE06, without phonons or spin–orbit coupling, but for the values that name the coupling", "program": "dft", "known_error": "In our tests on crystals of molecules or rare-gas atoms, HSE06's gap was 2 to 4.6 eV narrower than our G₀W₀'s and 3.8 narrower than one measured band gap, though 0.3 above one edge of absorption."}, "structure": {"cell": {"a": 5.767}, "sites": [["Zr", "1a", 0, 0, 0], ["B", "4e", 0.2307, 0.2307, 0.2307], ["H", "4e", 0.3495, 0.3495, 0.3495], ["H", "12i", 0.2617, 0.2617, 0.0192]], "relaxed_in": "r²SCAN+rVV10", "starting_structure": "a measured one from the Crystallography Open Database"}, "values": {"band_gap_eV": 6.26, "gap_type": "indirect", "valence_top_at": "M", "conduction_bottom_at": "Γ", "least_direct_gap_eV": 6.29, "least_direct_gap_at": "M", "band_gap_with_spin_orbit_eV": 6.25}, "ground_state": {"method": "r²SCAN+rVV10", "program": "dft", "energy_above_hull_meV_per_atom": 0, "band_gap_eV": 5.39, "magnetic_order": "none"}, "notes_on_the_results": {"notes": ["The gap with spin–orbit coupling is HSE06's, less the 0.01 eV that the coupling takes from the gap in r²SCAN on this structure."]}, "run_times": {"this_property": ["HSE06 single point (21 atoms, 32 k-points): 7 s on 16 vCPUs (AMD EPYC).", "r²SCAN single point, 2 runs (21 atoms): 6 s (54 k-points) and 8 s (256 k-points) on 4 vCPUs (AMD EPYC).", "r²SCAN single point with band energies, 3 runs (21 atoms, 54 k-points): from 7 s (bands at 12 k-points) to 9 s (bands at 36 k-points) on 4 vCPUs (AMD EPYC), summing to 24 s.", "r²SCAN+SOC single point with band energies (21 atoms, 54 k-points, with a search for the band edges over many further k-points): 12 s on 16 vCPUs (AMD EPYC).", "Together these used 7.6 vCPU-minutes.", "Of these, the runs added for a study of the band edges with spin–orbit coupling (methods run: r²SCAN, r²SCAN+SOC) used 5.7 vCPU-minutes.", "A calculation may also rest on runs that weren't added for it."]}}